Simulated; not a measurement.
{"formula": "Np2Rh3Pt3", "space_group": "Pmmm", "property": "orbital make-up of the electronic states", "method": {"name": "r²SCAN, with Löwdin's projections of the states", "program": "our DFT code", "known_error": "In our tests on 61 crystals, our DFT code and VASP agreed within 0.05 eV on a centre and 1 point on a share nine times in ten, but another choice of orbitals often changes a share by 10 to 60% of itself, and typically moves a centre by 0.1 eV, or by 0.3 for an early metal's d and 0.7 for a metal's p."}, "notes": ["Our DFT code projects the states on free atoms' orbitals, made orthogonal by Löwdin's method, and our own script averages over energy, so counts and shares are approximate.", "A shell's centre is the mean energy of the middle 80% of its filled states, over all its element's atoms, and its marks are the means around their 10% and 90% points. Its count includes its share of the bonds, so a formally empty shell has one too.", "Energies are from the Fermi level, and states are counted down to −12 eV, or −17 for Np 6d. A shell may have gaps between its marks, so its centre is a mean and needn't be a level. Weight in a distant band can pull a mark far out, and the centre too.", "In reality the 5f states of Np are much changed by spin–orbit coupling and by correlation, which are left out, so their figures are only a rough guide.", "Densities of states are of both spins, and are converged to about 5%, except beside narrow peaks and in dips. Those at the Fermi level are averaged over about 0.1 eV, so beside a steep edge they take in its tail.", "The rest of the states lies in shells that aren't named, such as most elements' outer s, or in no orbital, as between the atoms. Most metals' empty p shells aren't projected on, so their neighbours' counts and shares take in part of that weight.", "The d shell of Np is wide enough to take in part of the neighbours' states, so its weight in the filled states and at the Fermi level can be too high.", "These states are calculated without spin–orbit coupling, which would split Pt 5d.", "The remaining notes are on the crystal's structure and ground state.", "A partly filled 5f shell has several states in r²SCAN, and a calculation can end in one that is up to 0.1 eV per atom above the lowest, with another gap and another ranking of the magnetic orders. In our tests, r²SCAN's volumes for metals with moments on uranium, plutonium or americium ran from 6% too small to 15% too large.", "The ground state's moments on neptunium are the spins alone, without the orbital moments that spin–orbit coupling brings. The real moments on neptunium, and their order, may be quite different, and in many such metals they vanish.", "DFT can miss strong correlation in the 5f bands of neptunium, so the real states at the Fermi level may be quite different.", "r²SCAN can give a metal moments that are too large, or that the real one lacks, and can choose the wrong order."], "caution": "The crystal's structure or ground state is in some doubt; see the notes after the results.", "structure": {"cell": {"a": 3.999, "b": 4.073, "c": 8.35}, "sites": [["Np", "2q", 0, 0, 0.2449], ["Rh", "1b", 0.5, 0, 0], ["Rh", "2t", 0.5, 0.5, 0.2496], ["Pt", "1d", 0.5, 0, 0.5], ["Pt", "1e", 0, 0.5, 0], ["Pt", "1g", 0, 0.5, 0.5]], "relaxed_in": "r²SCAN", "starting_structure": "a calculated one from the Alexandria database"}, "values": {"filled_shells": {"Np 6d": {"electrons_per_atom": 2.8, "centre_eV": -3.48, "lower_mark_eV": -5.5, "upper_mark_eV": -0.9}, "Np 5f": {"electrons_per_atom": 3.9, "centre_eV": -1.25, "lower_mark_eV": -3.3, "upper_mark_eV": -0.3}, "Rh 4d": {"electrons_per_atom": 8.2, "centre_eV": -2.38, "lower_mark_eV": -4.7, "upper_mark_eV": -0.6}, "Pt 5d": {"electrons_per_atom": 8.8, "centre_eV": -3.48, "lower_mark_eV": -5.1, "upper_mark_eV": -1.3}}, "states_at_the_fermi_level_per_eV_per_atom": 1.02, "mean_states_per_eV_per_atom_in_ranges_from_the_fermi_level": {"−1.5 to 0 eV": 1.31, "−0.3 to 0 eV": 1.25, "0 to 0.3 eV": 0.74, "0 to 1.5 eV": 0.87}, "shares_at_the_fermi_level_percent": {"Rh 4d": 46, "Pt 5d": 25, "Np 5f": 15, "Np 6d": 6, "the rest": 7}, "states_at_the_fermi_level_per_eV_per_atom_of_its_element": {"Np 6d": 0.25, "Np 5f": 0.61, "Rh 4d": 1.25, "Pt 5d": 0.68}}, "ground_state": {"method": "r²SCAN", "program": "our DFT code", "energy_above_hull_meV_per_atom": 12, "magnetic_order": "ferrimagnetic"}, "notes_on_the_results": {"notes": ["Within 1.5 eV of the Fermi level the density of states, per eV and atom and averaged over about 0.1 eV, is highest (1.55) at −0.50 eV. Within 1.5 eV of the Fermi level it is lowest (0.38) at +0.40 eV.", "The remaining notes are on the crystal's structure and ground state.", "In its magnetic order, a distortion shifts atoms by up to 0.02 Å, which is averaged out in the structure that is given."]}, "run_times": {"this_property": ["Our DFT code, r²SCAN single point with density of states (16 atoms, 180 k-points, 1,152-point k-mesh for the density of states, spin-polarised): 3.2 min on 16 vCPUs (Intel Xeon)."]}}